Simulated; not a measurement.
{"formula": "Sr6RhBi2", "space_group": "P-62m", "property": "relaxed structure and formation energy", "method": {"name": "r²SCAN+rVV10", "program": "dft"}, "notes": ["A learned potential took the relaxation's first steps, and DFT finished it. No distortion of lower symmetry was looked for, except any that an order of spins or orbitals brings, so the crystal may be unstable against one.", "The hull is built from a list of measured and predicted phases of these elements, in the same method. Most of those were relaxed by a learned potential and then loosely by DFT, which in a few left the potential's cell as it was.", "In our tests the cohesive energies of 22 transition metals missed by 0.4 eV per atom on average, and a compound carries its elements' errors in proportion.", "Without spin–orbit coupling, which lowers free atoms of Tl, Pb, Bi and Po, the cohesive energy is too high.", "A label such as Sr1 counts that element's sites, in the structure's order.", "The formation energy is relative to fcc Sr (ferromagnetic in r²SCAN+rVV10, unlike the real metal; the moments lower that metal by about 8 meV per Sr atom), fcc Rh and rhombohedral Bi.", "Our list of phases has no other structure of this formula, so none was compared.", "The calculation leaves out spin–orbit coupling, which is strong on Rh, and can change or remove the moments, and with them the order and any gap.", "r²SCAN+rVV10 can give a metal moments that are too large, or that the real one lacks, and can choose the wrong order."], "caution": "Some of these results are doubtful; see the notes after them.", "structure": {"cell": {"a": 8.814, "c": 4.786}, "sites": [["Sr", "3f", 0.4047, 0, 0], ["Sr", "3g", 0.7595, 0, 0.5], ["Rh", "1a", 0, 0, 0], ["Bi", "2d", "1/3", "2/3", 0.5]], "relaxed_in": "r²SCAN+rVV10", "before_relaxation": {"source": "a calculated one from the Alexandria database", "space_group": "P-62m", "cell": {"a": 8.965, "c": 4.776}, "sites": [["Sr", "3f", 0.4045, 0, 0], ["Sr", "3g", 0.7599, 0, 0.5], ["Rh", "1a", 0, 0, 0], ["Bi", "2d", "1/3", "2/3", 0.5]]}}, "values": {"formation_energy_eV_per_atom": -0.662, "energy_above_hull_meV_per_atom": 56, "cohesive_energy_eV_per_atom": 3.17, "band_gap_eV": 0.0, "states_at_fermi_level_per_eV_per_atom": 0.48, "unenhanced_sommerfeld_coefficient_mJ_per_K2_per_mol_of_atoms": 1.13, "density_g_per_cm3": 5.4, "volume_Å3_per_atom": 35.78, "magnetic_order": "antiferromagnetic", "kind_of_order_is_decided_in_this_method": true, "net_moment_μB_per_formula_unit": 0.0, "dimensions_of_bonding": 3, "is_polar": false, "nearest_neighbours_Å": {"Sr–Rh": 3.2, "Sr–Bi": 3.42}, "neighbours": {"Sr1": "1 Rh at 3.57 Å, 4 Bi at 3.59 Å and 6 Sr (4 at 3.92 and 2 at 3.94 Å)", "Sr2": "2 Rh at 3.20 Å, 2 Bi at 3.42 Å and 8 Sr (2 at 3.67, 4 at 3.92 and 2 at 3.94 Å)", "Rh": "9 Sr (6 at 3.20 and 3 at 3.57 Å) [tricapped trigonal prism]", "Bi": "9 Sr (3 at 3.42 and 6 at 3.59 Å)"}, "lowest_mixture_of_other_formulas": [{"formula": "Sr5Bi3", "space_group": "P6_3/mcm", "share_of_atoms": 0.479, "formation_energy_eV_per_atom": -1.096, "structure_is_from": "the Materials Project"}, {"formula": "Sr5Rh2Bi", "space_group": "I4/mcm", "share_of_atoms": 0.342, "formation_energy_eV_per_atom": -0.497, "structure_is_by_analogy": true}, {"formula": "Sr6Rh", "space_group": "Pnma", "share_of_atoms": 0.179, "formation_energy_eV_per_atom": -0.127, "structure_is_from": "Alexandria"}], "energy_above_that_mixture_meV_per_atom": 56}, "notes_on_the_results": {"notes": ["The states at the Fermi level are averaged over about 0.1 eV. Its bands overlap so little that this average may be what gives it most of them, so they and the Sommerfeld coefficient are only rough.", "Any gap is under 0.05 eV, as the valence and conduction bands touch or nearly do. They are at most 0.01 eV apart.", "Its bands and formation energy have no values with spin–orbit coupling, since the further runs for that didn't find the crystal's magnetic state again. Those runs have no gap, with the coupling or without it."], "on_the_method": {"known_error": "On compounds with a large volume per atom in our tests, it missed measured formation enthalpies by 0.06 eV per atom and volumes by 1.7% on average. Its competing phases and elements may have used any of our builds. Put on one zero, their energies agreed within 0.13 meV per atom in nine of ten, but about one magnetic run in fifty ended in another state."}}, "run_times": {"relaxation_and_ground_state": ["The learned potential PET-MAD, first guess at the structure, which DFT may not use (9 atoms): 15 s on 4 vCPUs (AMD EPYC).", "r²SCAN+rVV10 single point, 3 runs (9 atoms): from 17 s (45 k-points, spin-polarised) to 41 s (128 k-points, spin-polarised, light settings) on 4 vCPUs (AMD EPYC), summing to 76 s.", "r²SCAN+rVV10 single point, 3 runs (18 atoms, spin-polarised, light settings): from 10 s to 21 s (both of those: 64 k-points) on 16 vCPUs (AMD EPYC), summing to 48 s.", "r²SCAN+rVV10 relaxation, 4 runs (spin-polarised): from 20 s (9 atoms, 396 k-points, 2 steps) to 36 s (18 atoms, 6×6×6 k-mesh, 2 steps) on 16 vCPUs (AMD EPYC), summing to 1.9 min.", "r²SCAN+rVV10 single point with band energies (18 atoms, 6×6×6 k-mesh, bands at 58 k-points, spin-polarised): 67 s on 16 vCPUs (AMD EPYC).", "r²SCAN+rVV10 single point with density of states, 2 runs (18 atoms, 48 k-points, 384-point k-mesh for the density of states, spin-polarised): 64 to 77 s each on 16 vCPUs (AMD EPYC).", "r²SCAN+rVV10+SOC single point with density of states (18 atoms, 48 k-points, 384-point k-mesh for the density of states): 8.1 min on 16 vCPUs (AMD EPYC).", "r²SCAN+rVV10+SOC single point with band energies (18 atoms, 48 k-points, bands at 10 k-points): 59 s on 16 vCPUs (AMD EPYC).", "Together these used 4.2 vCPU-hours."]}}